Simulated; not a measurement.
{"formula": "C32H30S2", "space_group": "P-1", "property": "relaxed structure and formation energy", "method": {"name": "r²SCAN+rVV10", "program": "dft", "known_error": "On molecular and organic crystals with hydrogen in our tests, none with a Hubbard U, it put 14 formation energies 0.1 eV per atom below their measured enthalpies, and made volumes 5% too small, on average. Its competing phases and elements may have used any of our builds. Put on one zero, their energies agreed within 0.13 meV per atom in nine of ten, but about one magnetic run in fifty ended in another state."}, "notes": ["The hull is built from a list of measured and predicted phases of these elements, in the same method. Most of those were relaxed by a learned potential and then loosely by DFT, which in a few left the potential's cell as it was.", "The formation energy leaves out zero-point energy, which matters with so much hydrogen.", "The cohesive energy is relative to free atoms, and not to free molecules.", "An organic compound can lie far above the hull and still keep, since its bonds change only over high barriers.", "The groups are judged by their atoms' distances, and leave out bonds to metals.", "A label such as C1 counts that element's sites, in the structure's order.", "The formation energy is relative to graphite, H₂ molecules and orthorhombic S₈.", "Our list of phases has no other structure of this formula, so none was compared.", "In a crystal of molecules, the gap in r²SCAN+rVV10 was typically 35 to 45% narrower than by G₀W₀ in our tests."], "values": {"formation_energy_eV_per_atom": -0.007, "energy_above_hull_meV_per_atom": 144, "cohesive_energy_eV_per_atom": 5.05, "band_gap_eV": 2.17, "gap_is_direct": false, "least_direct_gap_eV": 2.2, "density_g_per_cm3": 1.29, "volume_Å3_per_atom": 9.64, "magnetic_order": "none", "covalent_groups_of_non_metals_per_formula_unit": {"C32H30S2": 1}, "dimensions_of_bonding": 0, "is_polar": false, "nearest_neighbours_Å": {"C–H": 1.08, "C–C": 1.36, "C–S": 1.76}, "neighbours": {"C1, C2, C5, C6, C7, C9, C12, C13, C14 and C16": "1 H at 1.08 to 1.09 Å and 2 C at 1.36 to 1.43 Å (C–C–C 120 to 126°)", "C3, C10 and C15": "3 C at 1.39 to 1.50 Å", "C4": "2 H at 1.09 Å (108° apart), 1 C at 1.49 Å and 1 S at 1.83 Å (C–C–S 113°)", "C8": "2 C at 1.36 and 1.47 Å (121° apart) and 1 S at 1.76 Å", "C11": "3 H (2 at 1.09 and 1 at 1.10 Å) and 1 C at 1.50 Å", "H1, H2, H3, H4, H5, H6, H7, H8, H9, H10, H11, H12, H13, H14 and H15": "1 C at 1.08 to 1.10 Å", "S": "2 C at 1.76 and 1.83 Å (100° apart)"}, "lowest_mixture_of_other_formulas": [{"formula": "CH4", "space_group": "I-43m", "share_of_atoms": 0.586, "formation_energy_eV_per_atom": -0.258, "structure_is_from": "the Materials Project"}, {"formula": "C", "share_of_atoms": 0.383}, {"formula": "S", "share_of_atoms": 0.031}], "energy_above_that_mixture_meV_per_atom": 144}, "structure": {"cell": {"a": 7.268, "b": 7.485, "c": 11.974, "alpha": 78.04, "beta": 77.63, "gamma": 79.99}, "sites": [["C", "2i", 0.0082, 0.2302, 0.326], ["C", "2i", 0.0911, 0.4815, 0.847], ["C", "2i", 0.101, 0.4671, 0.1614], ["C", "2i", 0.125, 0.885, 0.1581], ["C", "2i", 0.148, 0.3236, 0.2508], ["C", "2i", 0.1812, 0.7218, 0.6864], ["C", "2i", 0.2305, 0.576, 0.7724], ["C", "2i", 0.2508, 0.5588, 0.0779], ["C", "2i", 0.2618, 0.7333, 0.3356], ["C", "2i", 0.2796, 0.8492, 0.2277], ["C", "2i", 0.2826, 0.2398, 0.5649], ["C", "2i", 0.4023, 0.7065, 0.4022], ["C", "2i", 0.4174, 0.0912, 0.7452], ["C", "2i", 0.4219, 0.4629, 0.0394], ["C", "2i", 0.4356, 0.2056, 0.6363], ["C", "2i", 0.4436, 0.9339, 0.1875], ["H", "2i", -0.0011, 0.8257, 0.2078], ["H", "2i", 0.048, 0.1187, 0.394], ["H", "2i", 0.0837, 0.0325, 0.1299], ["H", "2i", 0.1296, 0.369, 0.9147], ["H", "2i", 0.1365, 0.6642, 0.3682], ["H", "2i", 0.1944, 0.1287, 0.5884], ["H", "2i", 0.1885, 0.3679, 0.5787], ["H", "2i", 0.2898, 0.7966, 0.6286], ["H", "2i", 0.2952, 0.2859, 0.261], ["H", "2i", 0.2937, 0.0197, 0.7779], ["H", "2i", 0.3417, 0.2547, 0.4721], ["H", "2i", 0.3779, 0.5351, 0.7818], ["H", "2i", 0.3847, 0.6164, 0.4861], ["H", "2i", 0.4394, 0.3148, 0.0693], ["H", "2i", 0.4625, 0.0217, 0.1026], ["S", "2i", 0.1972, 0.7948, 0.0221]], "relaxed_in": "r²SCAN+rVV10", "before_relaxation": {"source": "a measured one from the Crystallography Open Database", "space_group": "P-1", "cell": {"a": 7.343, "b": 7.624, "c": 12.221, "alpha": 78.41, "beta": 78.38, "gamma": 79.44}, "sites": [["C", "2i", 0.014, 0.247, 0.3194], ["C", "2i", 0.084, 0.4733, 0.8512], ["C", "2i", 0.1062, 0.4743, 0.1586], ["C", "2i", 0.1322, 0.8864, 0.1546], ["C", "2i", 0.1514, 0.3346, 0.2466], ["C", "2i", 0.1729, 0.703, 0.6943], ["C", "2i", 0.2219, 0.561, 0.7791], ["C", "2i", 0.256, 0.5612, 0.0772], ["C", "2i", 0.2658, 0.7416, 0.3319], ["C", "2i", 0.2835, 0.8532, 0.2259], ["C", "2i", 0.2958, 0.2186, 0.5594], ["C", "2i", 0.4015, 0.7191, 0.3995], ["C", "2i", 0.4214, 0.0861, 0.7415], ["C", "2i", 0.4222, 0.4658, 0.0385], ["C", "2i", 0.4412, 0.194, 0.6353], ["C", "2i", 0.4443, 0.9358, 0.1896], ["H", "2i", 0.0195, 0.8362, 0.1998], ["H", "2i", 0.0525, 0.1512, 0.3778], ["H", "2i", 0.0979, 0.0105, 0.1294], ["H", "2i", 0.1169, 0.377, 0.9095], ["H", "2i", 0.154, 0.6884, 0.3594], ["H", "2i", 0.2046, 0.1417, 0.5862], ["H", "2i", 0.2135, 0.3288, 0.5675], ["H", "2i", 0.2669, 0.7594, 0.6468], ["H", "2i", 0.2847, 0.301, 0.2521], ["H", "2i", 0.3181, 0.0289, 0.766], ["H", "2i", 0.3431, 0.2237, 0.482], ["H", "2i", 0.3571, 0.5272, 0.7891], ["H", "2i", 0.3904, 0.6449, 0.4687], ["H", "2i", 0.4368, 0.3406, 0.063], ["H", "2i", 0.4661, 0.0079, 0.1137], ["S", "2i", 0.2038, 0.7958, 0.0224]]}}, "measured": ["Measured at 158 K: a = 7.343 Å, b = 7.624 Å, c = 12.221 Å, α = 78.41°, β = 78.38° and γ = 79.44° (Freeman et al., Acta Crystallographica C, 1995; COD 2003346). The relaxed volume is 5.0% smaller. In the measured cell, the relaxed fractional coordinates put every atom but H within 0.19 Å of its measured place, and every H within 0.37 Å. A measured place of H is often rough, above all where it was found with X-rays, which hardly see H and put it too near the atom that it is bonded to."], "notes_on_the_results": {"notes": ["DFT reaches this structure both by itself and after a learned potential has taken the relaxation's first steps. No distortion of lower symmetry was looked for, except any that an order of spins or orbitals brings, so the crystal may be unstable against one.", "Its volume ends 5% smaller than in the measured structure from which it began. The calculation leaves out thermal and zero-point expansion.", "The strongest bonds, judged by their lengths, form separate C₃₂H₃₀S₂ groups, and the shortest contact between those is H–H at 2.13 Å. Between atoms other than H it is C–C at 3.41 Å.", "No moments survive from a start with parallel spins.", "The band gap is indirect, from the zone-boundary point k = (0.5, 0, 0) to the zone-boundary point k = (0, 0.5, 0). The least direct gap lies at the zone-boundary point k = (0, 0.5, 0.5). Here k is in the reciprocal axes of the conventional cell."]}, "run_times": {"relaxation_and_ground_state": ["The learned potential PET-MAD, first guess at the structure, which DFT may not use (64 atoms): 36 s on 4 vCPUs (AMD EPYC).", "r²SCAN+rVV10 single point, 2 runs (64 atoms, 18 k-points, spin-polarised): 14 to 16 s each on 16 vCPUs (AMD EPYC).", "r²SCAN+rVV10 relaxation, 3 runs (64 atoms): from 22 s (12 k-points, 12 steps) to 34 s (18 k-points, 13 steps) on 16 vCPUs (AMD EPYC), summing to 84 s.", "r²SCAN+rVV10 single point with band energies, 2 runs (64 atoms, 18 k-points): 18 s (bands at 45 k-points) and 20 s (bands at 74 k-points) on 16 vCPUs (AMD EPYC).", "Together these used 43 vCPU-minutes."]}}